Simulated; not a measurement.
{"formula": "LaAl", "space_group": "Cmcm", "property": "relaxed structure and ground state", "method": {"name": "BEEF-vdW", "program": "VASP 6.6.1", "in_general": "The crystal is relaxed with density functional theory in VASP, a plane-wave PAW code, using BEEF-vdW, a nonlocal van der Waals functional that was trained on molecules, solids and surfaces, with spin. DFT starts from a learned potential's guess (PET-MAD or PET-OMat) where that lies near the starting structure, and from the starting structure too where the guess goes far. A few collinear magnetic orders are tried wherever a moment survives, and the relaxation keeps the starting symmetry unless such an order lowers it. All this is at 0 K, for perfectly ordered crystals, without zero-point energy, spin–orbit coupling or a Hubbard U. VASP gives the energies, forces and stresses, and our own optimiser moves the atoms and the cell, with the stress corrected for the finite cutoff."}, "values": {"volume_Å3_per_atom": 26.62, "density_g_per_cm3": 5.17, "formation_energy_eV_per_atom": -0.416, "band_gap_eV": 0.0, "magnetic_order": "none"}, "structure": {"cell": {"a": 9.51, "b": 7.762, "c": 5.771}, "sites": [["La", "8g", 0.1786, 0.3363, 0.25], ["Al", "4a", 0, 0, 0], ["Al", "4c", 0, 0.6964, 0.25]], "relaxed_in": "BEEF-vdW", "starting_structure": "a calculated one from the Materials Project", "before_relaxation": {"space_group": "Cmcm", "cell": {"a": 9.471, "b": 7.795, "c": 5.742}, "sites": [["La", "8g", 0.1774, 0.3357, 0.25], ["Al", "4a", 0, 0, 0], ["Al", "4c", 0, 0.6983, 0.25]]}}, "notes_on_the_results": {"notes": ["Relaxed LaAl: space group Cmcm, 8 atoms in the primitive cell, 26.62 Å³ per atom, 5.17 g/cm³", "Neighbours: La has 8 Al at 3.24 to 3.61 Å and 5 La (1 at 3.40, 2 at 3.46 and 2 at 3.85 Å). Al1 has 4 Al (2 at 2.76 and 2 at 2.89 Å) and 8 La (4 at 3.43 and 4 at 3.61 Å) [icosahedron]. Al2 has 2 Al at 2.76 Å (63° apart) and 8 La (2 at 3.24, 2 at 3.27 and 4 at 3.36 Å).", "Formation energy: −0.416 eV per atom, from double hcp La (space group P6_3/mmc) and fcc Al (space group Fm-3m).", "Magnetism: no moments. No lower state came from starting with parallel spins.", "Band gap (BEEF-vdW): none, so it is a metal. The density of states at the Fermi level, averaged over about 0.1 eV, is 0.45 per eV per atom."]}, "run_times": {"this_calculation": ["VASP, BEEF-vdW single point, 4 runs (8 atoms): from 44 s (120 k-points, light settings) to 72 s (200 k-points) on 16 vCPUs (AMD EPYC), summing to 3.8 min.", "The learned potential PET-OMat, finite-difference Hessian to precondition DFT's relaxation (8 atoms): 14 s on 4 vCPUs (AMD EPYC).", "VASP, BEEF-vdW relaxation (8 atoms, 96 k-points, 5 steps): 4.6 min on 16 vCPUs (AMD EPYC).", "VASP, BEEF-vdW single point with band energies (8 atoms, 200 k-points, bands at 118 k-points): 3.0 min on 16 vCPUs (AMD EPYC).", "Together these used 3.1 vCPU-hours."]}}